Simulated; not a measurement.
{"material": "amorphous In₈₇Hf₁₃ oxide", "family": "amorphous oxide semiconductors", "design": {"base": "In", "second": "Hf", "second_percent": 13, "third": null, "third_percent": 0, "fourth": null, "fourth_percent": 0}, "nominal_atomic_percent": {"Hf": 5.07, "In": 33.92, "O": 61.01}, "method": "One cell of this glass, which learned potentials quenched from the melt and DFT then relaxed. One cell's values scatter about the glass's. Springs kept the hot anions from pairing. So fast a quench leaves more disorder than a real glass has, and the composition may really crystallise or unmix. VASP then calculated the cells in r²SCAN+rVV10 at one k-point, without spin. A cell counts as relaxed if no force is over 0.15 eV/Å. A learned potential proposes how the ions follow a strain or a field, and directions in which it slides are pinned. That can leave one cell's modulus a fifth too high. The moduli are Voigt's averages, an upper bound. Neighbours are counted within 1.32 times the cation's usual distance to its three nearest anions, and their means are over the cations. The mean bond length averages each kind of bond's median. The formation energy is from the elements' crystals and molecules, whose runs had their own cutoff and k-meshes, with no correction. The electrons' responses are plain r²SCAN's. The spectrum is of independent electrons on a finer mesh, with the empty bands raised by HSE06's shift. Tauc's line is fitted where α is 30,000 to 200,000 per cm, and no gap is given where it ends well below the cells' lowest transitions. The index is at 633 nm, from ε∞ in a finite field, with that spectrum's dispersion.", "check_against_measurements": {"summary": "Against measurements on dense films and bulk glasses of oxides and oxynitrides, this method's mean error, and its root-mean-square error in a change, were: density 1% low and 5% (45 cases); Young's modulus 18% low and 21% (29 cases); index 1% high and 3% (34 cases); dielectric constant κ 3% low and 37% (76 cases); Tauc gap 13% low and 23% (31 cases, and 1 with no value). Over amorphous materials of all sorts, they were 1% high and 2% for 50 bond lengths, and 1% high and 13% for 53 coordination numbers. No formation energy or thermal conductivity was compared.", "properties": {"density": {"bar": "met", "least_change_taken_as_resolved": "12%"}, "Young's modulus": {"bar": "missed, with an error in a change of 21% (23% among films), against a bar of 11% and 64% for predicting no change", "least_change_taken_as_resolved": "26%"}, "refractive index": {"bar": "missed, with an error in a change of 4.1% among films, against a bar of 3.5% and 19% for predicting no change", "least_change_taken_as_resolved": "7%"}, "dielectric constant κ": {"bar": "missed, with an error in a change of 37% (45% among films), against a bar of 15% and 90% for predicting no change", "least_change_taken_as_resolved": "57%"}, "mean bond length": {"bar": "missed, with an error in a change of 2.7% among films, against a bar of 2% and 22% for predicting no change", "least_change_taken_as_resolved": "4%"}, "mean coordination number": {"bar": "missed, with an error in a change of 13% (15% among films), against a bar of 10% and 69% for predicting no change", "least_change_taken_as_resolved": "17%"}}}, "atoms_in_the_cell": {"Hf": 5, "In": 34, "O": 61}, "density_g_per_cm3": 7.248, "youngs_modulus_gpa": 110.267, "mean_coordination": 5.821, "mean_bond_length_angstrom": 2.158, "formation_energy_ev_per_atom": -2.058, "bulk_modulus_gpa": 106.6, "shear_modulus_gpa": 41.529, "failures": [], "structure_from_the_learned_potential": {"cubic_cell_side_angstrom": 10.986, "positions_angstrom": {"Hf": [[1.496, 0.601, 2.887], [2.292, 9.441, 5.011], [9.299, 1.463, 5.867], [9.009, 10.509, 9.015], [5.849, 10.344, 8.931]], "In": [[1.753, 5.084, 9.656], [3.59, 7.853, 8.707], [6.561, 10.868, 5.838], [10.764, 3.715, 3.764], [9.56, 1.429, 1.297], [7.602, 2.563, 8.359], [8.033, 4.508, 0.312], [2.957, 6.091, 5.209], [2.942, 0.032, 7.703], [4.824, 4.212, 10.598], [2.78, 1.891, 10.263], [1.5, 3.128, 6.683], [0.517, 8.26, 8.394], [9.694, 9.788, 3.364], [4.885, 7.057, 0.622], [7.248, 9.532, 1.074], [5.862, 7.479, 5.859], [2.263, 3.73, 1.767], [0.634, 9.806, 0.209], [8.193, 6.901, 3.025], [5.4, 4.99, 3.091], [10.845, 6.476, 5.131], [7.695, 4.173, 5.153], [2.009, 6.828, 2.162], [6.948, 1.692, 2.965], [4.077, 1.88, 4.772], [8.858, 8.674, 6.367], [6.858, 7.325, 8.948], [5.019, 9.295, 3.27], [10.796, 2.381, 9.339], [9.62, 5.36, 8.298], [3.745, 10.067, 0.526], [4.466, 4.508, 7.65], [9.917, 7.183, 0.271]], "O": [[3.527, 3.152, 6.311], [5.559, 0.56, 4.121], [6.288, 7.808, 2.063], [0.599, 7.983, 1.275], [7.46, 9.213, 9.969], [5.129, 6.274, 9.633], [10.229, 9.74, 7.554], [8.912, 8.496, 1.782], [8.86, 10.671, 5.149], [1.631, 1.505, 8.402], [8.681, 2.516, 4.154], [2.032, 9.029, 9.726], [4.871, 8.841, 10.253], [0.174, 2.243, 2.37], [1.247, 4.874, 5.396], [5.368, 8.463, 7.779], [9.49, 1.356, 7.912], [0.869, 5.049, 2.479], [6.036, 5.123, 1.085], [10.374, 7.019, 7.073], [1.526, 7.512, 4.379], [9.032, 3.553, 9.724], [5.885, 3.243, 4.043], [3.463, 5.486, 3.211], [1.183, 3.235, 10.82], [6.639, 9.046, 4.735], [0.614, 10.342, 4.306], [7.559, 10.007, 7.538], [10.161, 0.665, 10.416], [3.321, 3.698, 9.183], [0.402, 4.066, 8.188], [9.429, 5.2, 4.329], [7.865, 2.676, 1.325], [3.569, 8.238, 1.717], [8.545, 4.063, 7.019], [3.019, 5.632, 0.427], [2.746, 6.124, 7.95], [4.038, 0.288, 9.656], [2.584, 2.274, 3.36], [9.086, 5.733, 1.548], [7.307, 1.839, 6.336], [2.11, 0.336, 0.804], [7.231, 0.756, 9.463], [3.034, 10.289, 3.27], [5.497, 10.537, 1.562], [9.441, 7.979, 4.458], [7.615, 7.067, 7.011], [10.831, 10.737, 1.898], [2.266, 9.042, 7.091], [3.933, 2.799, 0.852], [4.825, 5.678, 6.019], [6.042, 3.803, 8.901], [8.183, 0.098, 2.283], [2.808, 0.366, 5.656], [10.097, 8.985, 10.019], [4.014, 8.181, 4.873], [8.355, 6.227, 9.878], [0.141, 6.413, 9.643], [0.084, 2.317, 5.417], [5.052, 0.183, 7.278], [6.813, 5.951, 4.268]]}}, "structure_relaxed_by_dft": {"cubic_cell_side_angstrom": 10.977, "positions_angstrom": {"Hf": [[1.496, 0.61, 2.9], [2.285, 9.425, 5.013], [9.299, 1.459, 5.855], [9.011, 10.493, 9.006], [5.847, 10.333, 8.928]], "In": [[1.743, 5.082, 9.634], [3.594, 7.838, 8.707], [6.57, 10.864, 5.832], [10.751, 3.718, 3.762], [9.55, 1.437, 1.292], [7.596, 2.564, 8.354], [8.009, 4.506, 0.296], [2.949, 6.079, 5.242], [2.947, 0.035, 7.696], [4.798, 4.229, 10.603], [2.775, 1.891, 10.261], [1.504, 3.113, 6.672], [0.528, 8.246, 8.377], [9.682, 9.77, 3.348], [4.888, 7.06, 0.63], [7.241, 9.531, 1.06], [5.863, 7.466, 5.847], [2.237, 3.729, 1.768], [0.635, 9.804, 0.215], [8.181, 6.887, 3.019], [5.379, 4.981, 3.089], [10.831, 6.463, 5.113], [7.672, 4.161, 5.151], [2.012, 6.832, 2.176], [6.933, 1.682, 2.949], [4.08, 1.877, 4.768], [8.846, 8.657, 6.348], [6.854, 7.317, 8.933], [5.027, 9.311, 3.28], [10.786, 2.383, 9.329], [9.608, 5.36, 8.277], [3.741, 10.057, 0.534], [4.478, 4.495, 7.652], [9.911, 7.173, 0.276]], "O": [[3.536, 3.153, 6.308], [5.553, 0.54, 4.115], [6.285, 7.814, 2.068], [0.601, 7.985, 1.283], [7.468, 9.208, 9.947], [5.11, 6.273, 9.615], [10.222, 9.724, 7.537], [8.902, 8.483, 1.768], [8.854, 10.658, 5.135], [1.628, 1.496, 8.403], [8.669, 2.504, 4.147], [2.055, 9.007, 9.739], [4.901, 8.839, 10.257], [0.187, 2.255, 2.36], [1.24, 4.857, 5.39], [5.364, 8.454, 7.771], [9.48, 1.351, 7.901], [0.853, 5.064, 2.484], [6.03, 5.134, 1.089], [10.369, 7.007, 7.057], [1.527, 7.51, 4.392], [9.028, 3.552, 9.713], [5.867, 3.229, 4.031], [3.449, 5.497, 3.23], [1.175, 3.241, 10.812], [6.659, 9.03, 4.737], [0.608, 10.321, 4.301], [7.556, 9.993, 7.53], [10.152, 0.658, 10.404], [3.314, 3.693, 9.171], [0.401, 4.063, 8.168], [9.401, 5.189, 4.33], [7.849, 2.682, 1.32], [3.57, 8.241, 1.722], [8.536, 4.055, 7.012], [3.018, 5.631, 0.422], [2.732, 6.125, 7.916], [4.04, 0.289, 9.652], [2.588, 2.281, 3.357], [9.073, 5.714, 1.545], [7.296, 1.848, 6.326], [2.11, 0.349, 0.814], [7.234, 0.752, 9.457], [3.034, 10.287, 3.277], [5.496, 10.552, 1.559], [9.436, 7.963, 4.44], [7.614, 7.041, 6.999], [10.822, 10.741, 1.901], [2.255, 9.029, 7.091], [3.923, 2.805, 0.859], [4.834, 5.662, 6.024], [6.037, 3.793, 8.923], [8.174, 0.097, 2.273], [2.786, 0.381, 5.652], [10.101, 8.974, 10.007], [4.019, 8.186, 4.878], [8.342, 6.224, 9.868], [0.138, 6.409, 9.633], [0.099, 2.293, 5.394], [5.049, 0.173, 7.266], [6.793, 5.944, 4.262]]}}, "run_times": ["melt and quench on the learned potential PET-MAD-S 1.6 (with VASP's single points, to correct its pressure), 6 runs (100 atoms): 3,249 to 9,492 s each on 16 vCPUs (AMD EPYC, Intel Xeon).", "r²SCAN+rVV10 relaxation in VASP, 6 runs (100 atoms): 711 to 4,852 s each on 16 vCPUs (AMD EPYC).", "r²SCAN response to a field in VASP, 4 runs (100 atoms): 3,078 to 3,778 s each on 16 vCPUs (AMD EPYC, Intel Xeon).", "r²SCAN+rVV10 force constants in VASP, 4 runs (100 atoms): 869 to 1,567 s each on 16 vCPUs (AMD EPYC).", "r²SCAN+rVV10 elastic constants in VASP, 6 runs (100 atoms): 1,533 to 3,646 s each on 16 vCPUs (AMD EPYC, Intel Xeon).", "HSE06 levels in VASP, 4 runs (100 atoms): 252 to 492 s each on 16 vCPUs (AMD EPYC).", "r²SCAN optical spectrum in VASP, 4 runs (100 atoms): 1,857 to 2,858 s each on 16 vCPUs (AMD EPYC, Intel Xeon)."]}